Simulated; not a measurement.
{"formula": "C14H13NO6Zn", "space_group": "P-1", "property": "refractive index and optical absorption", "method": {"name": "r²SCAN+rVV10 by independent particles, moved to HSE06's gap, without excitons, local fields, phonons or spin–orbit coupling", "program": "dft", "known_error": "In our tests on 54 crystals with direct gaps over 1.2 eV, it missed the refractive index measured below the gap by 3% on average, while Abbe numbers were about a quarter too high, and absorption near the edge was often only half the measured."}, "notes": ["Local fields would lower the index and the absorption most for light polarised perpendicular to its layers. In our tests on four layered semiconductors, that index less the one within the layers was 0.2 to 0.6 too high, so a large birefringence may be half the real one, and a small one many times too small or of the wrong sign.", "The onsets share the error of HSE06's gap. In our tests on 150 semiconductors to which it gave 1 to 4 eV, HSE06 missed the measured gap by 0.3 eV on average, and was up to about 1 eV too narrow in ionic ones.", "The remaining notes are on the crystal's structure and ground state.", "The gap in r²SCAN+rVV10 is typically 20 to 30% too narrow, by our tests."], "caution": "The crystal's structure or ground state is in some doubt; see the notes after the results.", "structure": {"cell": {"a": 8.028, "b": 9.517, "c": 10.097, "alpha": 105.7, "beta": 97.19, "gamma": 114.62}, "sites": [["N", "2i", 0.1128, 0.2411, 0.2788], ["H", "2i", 0.0003, 0.3742, 0.0226], ["H", "2i", -0.0404, 0.3314, 0.5388], ["H", "2i", 0.067, 1.0075, 0.6054], ["H", "2i", 0.1068, 0.1598, 0.7692], ["H", "2i", 0.128, 0.9897, 0.3355], ["H", "2i", 0.1085, 0.3691, 0.6768], ["H", "2i", 0.2328, 0.4659, 0.2511], ["H", "2i", 0.2717, 0.1057, 0.9413], ["H", "2i", 0.2975, 0.6916, 0.081], ["H", "2i", 0.2916, 0.6083, 0.84], ["H", "2i", 0.3029, 0.9185, 0.5364], ["H", "2i", 0.3774, 0.1883, 0.1706], ["H", "2i", 0.3476, 0.4703, 0.8352], ["Zn", "2i", 0.2785, 0.3435, 0.4832], ["C", "2i", 0.0154, 0.7112, 0.9217], ["C", "2i", 0.0168, 0.0308, 0.7006], ["C", "2i", 0.0222, 0.9193, 0.7777], ["C", "2i", 0.1172, 0.3408, 0.2056], ["C", "2i", 0.165, 0.8735, 0.9771], ["C", "2i", 0.1625, 0.9776, 0.9035], ["C", "2i", 0.3156, 0.9319, 0.1085], ["C", "2i", 0.363, 0.821, 0.1488], ["C", "2i", 0.3557, 0.6699, 0.5799], ["C", "2i", 0.4127, 0.0991, 0.1966], ["C", "2i", 0.4073, 0.9596, 0.6361], ["C", "2i", 0.4505, 0.847, 0.6764], ["C", "2i", 0.4457, 0.2475, 0.6896], ["C", "2i", 0.5008, 0.8747, 0.2755], ["O", "2i", 0.0554, 0.3004, 0.574], ["O", "2i", 0.2028, 0.6092, 0.4879], ["O", "2i", 0.2447, 0.5, 0.8466], ["O", "2i", 0.3645, 0.2078, 0.5583], ["O", "2i", 0.4408, 0.5847, 0.5976], ["O", "2i", 0.5182, 0.6248, 0.2106]], "relaxed_in": "r²SCAN+rVV10", "starting_structure": "a measured one from the Crystallography Open Database"}, "values": {"refractive_index_at_long_wavelengths": 1.8, "electronic_permittivity": 3.22, "refractive_index_at_589_nm": 1.85, "refractive_index_at_589_nm_by_polarisation": {"at 35° from a": 1.57, "at 15° from b": 1.91, "at 43° from c": 2.05}, "birefringence_at_long_wavelengths": 0.416, "birefringence_at_589_nm": 0.486, "abbe_number": 18, "onset_of_direct_absorption_at_1_per_μm_eV": 4.04, "onset_above_band_gap_eV": 0.04, "onset_of_direct_absorption_at_10_per_μm_eV": 4.26, "direct_absorption_at_589_nm_per_μm": 0, "efficiency_of_an_ideal_solar_cell_0.5_μm_thick_by_direct_absorption_percent": 0.0}, "ground_state": {"method": "r²SCAN+rVV10", "program": "dft", "energy_above_hull_meV_per_atom": 145, "magnetic_order": "none"}, "notes_on_the_results": {"notes": ["Every transition is moved up by 0.73 eV, which makes the least direct gap 4.01 eV, as in HSE06. That is also its band gap, to within 0.02 eV.", "The transition across r²SCAN+rVV10's least direct gap, at Γ, is forbidden or nearly so: its Kane energy 2|p|²/m is under 0.01 eV. The first transition at that point whose mean Kane energy is 1 eV or more lies 0.32 eV higher.", "Some polarisation reaches 1 per μm at 4.02 eV, and at 4.32 eV all of them do, a spread of 0.30 eV. The first polarisation lies at 44° from c and the last at 29° from a, 82° apart.", "Up to 11 eV, the mean ε₂, smoothed by 0.1 eV, has peaks of 4.1 at 4.4 eV, 3.3 at 6.1 eV, 1.4 at 7.5 eV and 1.3 at 8.8 eV.", "The remaining notes are on the crystal's structure and ground state.", "The crystal's relaxation moved far from the starting structure.", "Its volume ends 7% smaller than in the measured structure from which it began. The calculation leaves out thermal and zero-point expansion."]}, "run_times": {"this_property": ["HSE06 single point with band energies (70 atoms, 12 k-points, bands at 6 k-points): 31 s on 32 vCPUs (AMD EPYC).", "r²SCAN+rVV10 single point with independent-particle optics (70 atoms, 36 k-points, 284 bands, k·p interpolation between the k-points): 80 s on 16 vCPUs (AMD EPYC).", "r²SCAN+rVV10 single point with independent-particle optics (70 atoms, 36 k-points, 1 k-point for the optics, 96 empty bands): 54 s on 16 vCPUs (AMD EPYC).", "Together these used 52 vCPU-minutes."]}}